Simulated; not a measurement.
{"material": "amorphous Sn₀.₈Al₀.₂O₁.₉ on 4H-SiC", "family": "amorphous insulators on GaN and silicon carbide", "design": {"channel": "4H-SiC", "host": "Sn", "guest": "Al", "share": 0.2, "nitrogen": 0}, "what": "one periodic stack of amorphous Sn₀.₈Al₀.₂O₁.₉ and 4H-SiC(0001), with two interfaces", "formula": "Al8Sn32C120H24O88Si120", "method": "Quenched from the melt with the learned potential PET-MAD, and partly relaxed in r²SCAN with the channel's inner planes held. The barriers use this stack's line-up, HSE06 edges for the channel, and dielectric-dependent PBE0 edges for the vibrating glass. The channel is two mirrored halves, whose backs are capped with hydrogen and face each other across a gap.", "check_against_measurements": {"summary": "Barriers for holes were compared with 18 photoemission values from three groups, mostly of simple oxides on GaN. A change of insulator within one group's values was 0.63 eV off, against 1.03 eV for predicting no change, but among the metal oxides alone it was hardly better than predicting no change. Barriers for electrons failed the same check (1.6 eV off, no better than no change), and oxynitrides, the interface's own dipole and the other properties are unchecked.", "properties": {"barrier for holes": {"bar": "missed, with an error in a change of 0.63 eV, where 0.5 was allowed and predicting no change gives 1.03", "least_change_taken_as_resolved": "0.65 eV"}}, "failed": {"barrier for electrons": "an error in a change of 1.63 eV, against a bar of 0.50 and 1.60 for predicting no change"}}, "known_limit": "Against 12 measured cases on GaN and SiC, ten of this method's conduction edges were within about 0.8 eV, as often high as low. MgO's was about 3 eV too low, and that of an oxide of Al and Ti 1.5 eV too high. So a change in the barrier for electrons between insulators was no better than predicting none.", "caveats": ["By our own rule, a cell is partly crystallised if its cations' strongest Bragg peak is over half a perfect crystal's. Glassy ones have 0.15 to 0.4 of it, and some lie between.", "The hybrid's gaps of these glasses can miss those of real films by about 2 eV either way. Silica's is 9.9 eV against a measured 8.9 (Afanas'ev and Stesmans, 2000), and MgO's barriers on GaN are 2.3 eV for holes and 0.1 for electrons, against a measured 1.2 and 2.8 (Supardan and colleagues, 2019)."], "quench_ps": 13.8, "partly_crystallised": false, "strongest_bragg_peak_of_the_cations": 0.276, "barriers_ev": {"electrons": -2.264, "holes": 2.579}, "r2scan_gap_at_one_k_point_ev": 0.166, "largest_force_left_ev_angstrom": 0.094, "structure_from_learned_potential": {"lattice_angstrom": [[9.228, 5.328, 0.0], [-9.228, 5.328, 0.0], [0.0, 0.0, 46.125]], "sites_fractional": [["Si", 0.0036, 0.5032, 0.5947], ["Si", 0.17, 0.837, 0.5934], ["Si", 0.0025, 0.0027, 0.5934], ["Si", 0.1672, 0.3359, 0.594], ["Si", 0.3354, 0.6703, 0.5929], ["Si", 0.3342, 0.1691, 0.5938], ["Si", 0.5022, 0.5023, 0.5935], ["Si", 0.668, 0.8353, 0.5937], ["Si", 0.5035, 0.0067, 0.5958], ["Si", 0.6687, 0.3382, 0.5955], ["Si", 0.8331, 0.6681, 0.5932], ["Si", 0.8399, 0.182, 0.5974], ["C", 0.1694, 0.6704, 0.5803], ["C", 0.3366, 0.0031, 0.5803], ["C", 0.1677, 0.1685, 0.5801], ["C", 0.3358, 0.5036, 0.5804], ["C", 0.5027, 0.8388, 0.5809], ["C", 0.5017, 0.3356, 0.5806], ["C", 0.6675, 0.6696, 0.5794], ["C", 0.835, 0.0064, 0.5824], ["C", 0.6685, 0.1713, 0.5819], ["C", 0.8347, 0.5021, 0.5807], ["C", 0.0016, 0.835, 0.5802], ["C", 0.0032, 0.3379, 0.5799], ["Si", 0.1668, 0.6669, 0.5396], ["Si", 0.3343, 0.0006, 0.5397], ["Si", 0.1666, 0.1668, 0.5396], ["Si", 0.3335, 0.5005, 0.5396], ["Si", 0.5006, 0.8347, 0.5398], ["Si", 0.5006, 0.3336, 0.5398], ["Si", 0.6666, 0.667, 0.5392], ["Si", 0.8336, 0.0019, 0.5405], ["Si", 0.667, 0.1675, 0.5406], ["Si", 0.8332, 0.4997, 0.5399], ["Si", 0.0003, 0.8334, 0.5395], ["Si", 1.0, 0.3336, 0.5398], ["C", 0.1667, 0.5, 0.526], ["C", 0.3333, 0.8333, 0.526], ["C", 0.1667, 1.0, 0.526], ["C", 0.3333, 0.3333, 0.526], ["C", 0.5, 0.6667, 0.526], ["C", 0.5, 0.1667, 0.526], ["C", 0.6667, 0.5, 0.526], ["C", 0.8333, 0.8333, 0.526], ["C", 0.6667, 1.0, 0.526], ["C", 0.8333, 0.3333, 0.526], ["C", 0.0, 0.6667, 0.526], ["C", 0.0, 0.1667, 0.526], ["Si", 0.1667, 0.5, 0.485], ["Si", 0.3333, 0.8333, 0.485], ["Si", 0.1667, 1.0, 0.485], ["Si", 0.3333, 0.3333, 0.485], ["Si", 0.5, 0.6667, 0.485], ["Si", 0.5, 0.1667, 0.485], ["Si", 0.6667, 0.5, 0.485], ["Si", 0.8333, 0.8333, 0.485], ["Si", 0.6667, 1.0, 0.485], ["Si", 0.8333, 0.3333, 0.485], ["Si", 0.0, 0.6667, 0.485], ["Si", 0.0, 0.1667, 0.485], ["C", 0.1667, 0.6667, 0.4713], ["C", 0.3333, 0.0, 0.4713], ["C", 0.1667, 0.1667, 0.4713], ["C", 0.3333, 0.5, 0.4713], ["C", 0.5, 0.8333, 0.4713], ["C", 0.5, 0.3333, 0.4713], ["C", 0.6667, 0.6667, 0.4713], ["C", 0.8333, 0.0, 0.4713], ["C", 0.6667, 0.1667, 0.4713], ["C", 0.8333, 0.5, 0.4713], ["C", 0.0, 0.8333, 0.4713], ["C", 0.0, 0.3333, 0.4713], ["Si", 0.1667, 0.6667, 0.4304], ["Si", 0.3333, 0.0, 0.4304], ["Si", 0.1667, 0.1667, 0.4304], ["Si", 0.3333, 0.5, 0.4304], ["Si", 0.5, 0.8333, 0.4304], ["Si", 0.5, 0.3333, 0.4304], ["Si", 0.6667, 0.6667, 0.4304], ["Si", 0.8333, 0.0, 0.4304], ["Si", 0.6667, 0.1667, 0.4304], ["Si", 0.8333, 0.5, 0.4304], ["Si", 0.0, 0.8333, 0.4304], ["Si", 0.0, 0.3333, 0.4304], ["C", 1.0, 0.5, 0.4168], ["C", 0.1667, 0.8333, 0.4168], ["C", 0.0, 0.0, 0.4168], ["C", 0.1667, 0.3333, 0.4168], ["C", 0.3333, 0.6667, 0.4168], ["C", 0.3333, 0.1667, 0.4168], ["C", 0.5, 0.5, 0.4168], ["C", 0.6667, 0.8333, 0.4168], ["C", 0.5, 1.0, 0.4168], ["C", 0.6667, 0.3333, 0.4168], ["C", 0.8333, 0.6667, 0.4168], ["C", 0.8333, 0.1667, 0.4168], ["Si", 1.0, 0.5, 0.3758], ["Si", 0.1667, 0.8333, 0.3758], ["Si", 0.0, 0.0, 0.3758], ["Si", 0.1667, 0.3333, 0.3758], ["Si", 0.3333, 0.6667, 0.3758], ["Si", 0.3333, 0.1667, 0.3758], ["Si", 0.5, 0.5, 0.3758], ["Si", 0.6667, 0.8333, 0.3758], ["Si", 0.5, 1.0, 0.3758], ["Si", 0.6667, 0.3333, 0.3758], ["Si", 0.8333, 0.6667, 0.3758], ["Si", 0.8333, 0.1667, 0.3758], ["C", 0.1667, 0.6667, 0.3621], ["C", 0.3333, 0.0, 0.3621], ["C", 0.1667, 0.1667, 0.3621], ["C", 0.3333, 0.5, 0.3621], ["C", 0.5, 0.8333, 0.3621], ["C", 0.5, 0.3333, 0.3621], ["C", 0.6667, 0.6667, 0.3621], ["C", 0.8333, 0.0, 0.3621], ["C", 0.6667, 0.1667, 0.3621], ["C", 0.8333, 0.5, 0.3621], ["C", 0.0, 0.8333, 0.3621], ["C", 0.0, 0.3333, 0.3621], ["H", 0.1667, 0.6667, 0.3389], ["H", 0.3333, 0.0, 0.3389], ["H", 0.1667, 0.1667, 0.3389], ["H", 0.3333, 0.5, 0.3389], ["H", 0.5, 0.8333, 0.3389], ["H", 0.5, 0.3333, 0.3389], ["H", 0.6667, 0.6667, 0.3389], ["H", 0.8333, 0.0, 0.3389], ["H", 0.6667, 0.1667, 0.3389], ["H", 0.8333, 0.5, 0.3389], ["H", 0.0, 0.8333, 0.3389], ["H", 0.0, 0.3333, 0.3389], ["Si", 0.9976, 0.5011, 0.9991], ["Si", 0.1679, 0.831, 0.9959], ["Si", 0.9961, 0.9998, 0.9978], ["Si", 0.1647, 0.3344, 0.9987], ["Si", 0.3313, 0.6708, 0.9988], ["Si", 0.3297, 0.1656, 0.9991], ["Si", 0.4952, 0.5015, 0.0022], ["Si", 0.6621, 0.8371, 0.0001], ["Si", 0.4975, 0.0024, 0.001], ["Si", 0.6639, 0.3358, 0.0008], ["Si", 0.8301, 0.6703, 0.9988], ["Si", 0.8299, 0.1697, 0.9991], ["C", 0.1633, 0.6664, 0.0131], ["C", 0.3291, 0.9995, 0.013], ["C", 0.1631, 0.1663, 0.0126], ["C", 0.3285, 0.5018, 0.0137], ["C", 0.4978, 0.8354, 0.0142], ["C", 0.4966, 0.3327, 0.014], ["C", 0.6654, 0.6706, 0.0138], ["C", 0.8318, 0.0027, 0.0129], ["C", 0.6654, 0.1701, 0.0141], ["C", 0.8313, 0.5035, 0.0132], ["C", 1.0, 0.8343, 0.0114], ["C", 0.998, 0.3341, 0.0129], ["Si", 0.166, 0.6669, 0.0537], ["Si", 0.3317, 0.9993, 0.0539], ["Si", 0.1657, 0.1662, 0.0538], ["Si", 0.3318, 0.5003, 0.0543], ["Si", 0.4995, 0.8333, 0.0546], ["Si", 0.4992, 0.3325, 0.0546], ["Si", 0.667, 0.6679, 0.0545], ["Si", 0.8335, 0.0008, 0.054], ["Si", 0.6667, 0.1674, 0.0546], ["Si", 0.8334, 0.5012, 0.0542], ["Si", 0.0006, 0.8335, 0.0533], ["Si", 0.9999, 0.3335, 0.054], ["C", 0.1667, 0.5, 0.0681], ["C", 0.3333, 0.8333, 0.0681], ["C", 0.1667, 1.0, 0.0681], ["C", 0.3333, 0.3333, 0.0681], ["C", 0.5, 0.6667, 0.0681], ["C", 0.5, 0.1667, 0.0681], ["C", 0.6667, 0.5, 0.0681], ["C", 0.8333, 0.8333, 0.0681], ["C", 0.6667, 1.0, 0.0681], ["C", 0.8333, 0.3333, 0.0681], ["C", 0.0, 0.6667, 0.0681], ["C", 0.0, 0.1667, 0.0681], ["Si", 0.1667, 0.5, 0.1092], ["Si", 0.3333, 0.8333, 0.1092], ["Si", 0.1667, 1.0, 0.1092], ["Si", 0.3333, 0.3333, 0.1092], ["Si", 0.5, 0.6667, 0.1092], ["Si", 0.5, 0.1667, 0.1092], ["Si", 0.6667, 0.5, 0.1092], ["Si", 0.8333, 0.8333, 0.1092], ["Si", 0.6667, 1.0, 0.1092], ["Si", 0.8333, 0.3333, 0.1092], ["Si", 0.0, 0.6667, 0.1092], ["Si", 0.0, 0.1667, 0.1092], ["C", 0.1667, 0.6667, 0.1228], ["C", 0.3333, 0.0, 0.1228], ["C", 0.1667, 0.1667, 0.1228], ["C", 0.3333, 0.5, 0.1228], ["C", 0.5, 0.8333, 0.1228], ["C", 0.5, 0.3333, 0.1228], ["C", 0.6667, 0.6667, 0.1228], ["C", 0.8333, 0.0, 0.1228], ["C", 0.6667, 0.1667, 0.1228], ["C", 0.8333, 0.5, 0.1228], ["C", 0.0, 0.8333, 0.1228], ["C", 0.0, 0.3333, 0.1228], ["Si", 0.1667, 0.6667, 0.1638], ["Si", 0.3333, 0.0, 0.1638], ["Si", 0.1667, 0.1667, 0.1638], ["Si", 0.3333, 0.5, 0.1638], ["Si", 0.5, 0.8333, 0.1638], ["Si", 0.5, 0.3333, 0.1638], ["Si", 0.6667, 0.6667, 0.1638], ["Si", 0.8333, 0.0, 0.1638], ["Si", 0.6667, 0.1667, 0.1638], ["Si", 0.8333, 0.5, 0.1638], ["Si", 0.0, 0.8333, 0.1638], ["Si", 0.0, 0.3333, 0.1638], ["C", 1.0, 0.5, 0.1773], ["C", 0.1667, 0.8333, 0.1773], ["C", 0.0, 0.0, 0.1773], ["C", 0.1667, 0.3333, 0.1773], ["C", 0.3333, 0.6667, 0.1773], ["C", 0.3333, 0.1667, 0.1773], ["C", 0.5, 0.5, 0.1773], ["C", 0.6667, 0.8333, 0.1773], ["C", 0.5, 1.0, 0.1773], ["C", 0.6667, 0.3333, 0.1773], ["C", 0.8333, 0.6667, 0.1773], ["C", 0.8333, 0.1667, 0.1773], ["Si", 1.0, 0.5, 0.2184], ["Si", 0.1667, 0.8333, 0.2184], ["Si", 0.0, 0.0, 0.2184], ["Si", 0.1667, 0.3333, 0.2184], ["Si", 0.3333, 0.6667, 0.2184], ["Si", 0.3333, 0.1667, 0.2184], ["Si", 0.5, 0.5, 0.2184], ["Si", 0.6667, 0.8333, 0.2184], ["Si", 0.5, 1.0, 0.2184], ["Si", 0.6667, 0.3333, 0.2184], ["Si", 0.8333, 0.6667, 0.2184], ["Si", 0.8333, 0.1667, 0.2184], ["C", 0.1667, 0.6667, 0.232], ["C", 0.3333, 0.0, 0.232], ["C", 0.1667, 0.1667, 0.232], ["C", 0.3333, 0.5, 0.232], ["C", 0.5, 0.8333, 0.232], ["C", 0.5, 0.3333, 0.232], ["C", 0.6667, 0.6667, 0.232], ["C", 0.8333, 0.0, 0.232], ["C", 0.6667, 0.1667, 0.232], ["C", 0.8333, 0.5, 0.232], ["C", 0.0, 0.8333, 0.232], ["C", 0.0, 0.3333, 0.232], ["H", 0.1667, 0.6667, 0.2552], ["H", 0.3333, 0.0, 0.2552], ["H", 0.1667, 0.1667, 0.2552], ["H", 0.3333, 0.5, 0.2552], ["H", 0.5, 0.8333, 0.2552], ["H", 0.5, 0.3333, 0.2552], ["H", 0.6667, 0.6667, 0.2552], ["H", 0.8333, 0.0, 0.2552], ["H", 0.6667, 0.1667, 0.2552], ["H", 0.8333, 0.5, 0.2552], ["H", 0.0, 0.8333, 0.2552], ["H", 0.0, 0.3333, 0.2552], ["O", 0.564, 0.4222, 0.7434], ["O", 0.8564, 0.6008, 0.8577], ["O", 0.9529, 0.3377, 0.9027], ["Sn", 0.1309, 0.51, 0.8844], ["O", 0.0433, 0.0467, 0.7487], ["O", 0.1451, 0.1721, 0.6791], ["O", 0.0993, 0.4733, 0.7491], ["O", 0.3341, 0.1668, 0.6289], ["O", 0.0445, 0.3972, 0.8446], ["O", 0.4306, 0.3893, 0.9172], ["O", 0.6472, 0.6666, 0.9188], ["O", 0.1619, 0.3301, 0.9632], ["Sn", 0.4121, 0.9976, 0.8741], ["O", 0.4984, 0.0042, 0.632], ["O", 0.5491, 0.4948, 0.8647], ["O", 0.8227, 0.9741, 0.6794], ["O", 0.5001, 0.5889, 0.7656], ["O", 0.9892, 0.4952, 0.9637], ["Sn", 0.6917, 0.6482, 0.7462], ["O", 0.6457, 0.5638, 0.8128], ["O", 0.1774, 0.9346, 0.8712], ["Sn", 0.5316, 0.0874, 0.7925], ["O", 0.8188, 0.6664, 0.6284], ["O", 0.3927, 0.9318, 0.8313], ["O", 0.8563, 0.8641, 0.8377], ["O", 0.765, 0.2643, 0.682], ["O", 0.3017, 0.6098, 0.9123], ["Sn", 0.4573, 0.5736, 0.8962], ["Sn", 0.2066, 0.5342, 0.7098], ["Sn", 0.2078, 0.0007, 0.7509], ["O", 0.0239, 0.8565, 0.6759], ["O", 0.8141, 0.174, 0.9637], ["O", 0.5407, 0.2656, 0.8098], ["O", 0.8536, 0.5296, 0.6718], ["Sn", 0.0251, 0.6134, 0.7696], ["Sn", 0.8399, 0.3481, 0.938], ["O", 0.9358, 0.8528, 0.9], ["Al", 0.2193, 0.779, 0.8241], ["O", 0.3257, 0.135, 0.7206], ["O", 0.2767, 0.4534, 0.8693], ["Al", 0.791, 0.1725, 0.8841], ["O", 0.4004, 0.8966, 0.9136], ["O", 0.5669, 0.7684, 0.8126], ["Sn", 0.8388, 0.8304, 0.6552], ["O", 0.5746, 0.0829, 0.7112], ["Sn", 0.606, 0.9882, 0.9356], ["O", 0.2957, 0.2657, 0.7679], ["O", 0.7522, 0.4605, 0.9116], ["Sn", 0.8592, 0.692, 0.8182], ["O", 0.3461, 0.6809, 0.6292], ["Sn", 0.5509, 0.1698, 0.6705], ["O", 0.5174, 0.9219, 0.7659], ["O", 0.8898, 0.5044, 0.7312], ["Sn", 0.5273, 0.8873, 0.7219], ["Sn", 0.0997, 0.2746, 0.7568], ["O", 0.7111, 0.0914, 0.8126], ["Sn", 0.8203, 0.8538, 0.9361], ["O", 0.9873, 0.9942, 0.962], ["Sn", 0.7771, 0.2738, 0.7265], ["O", 0.8932, 0.4801, 0.8001], ["O", 0.6652, 0.6468, 0.6735], ["Sn", 0.8682, 0.3025, 0.8185], ["O", 0.4878, 0.498, 0.9675], ["O", 0.4971, 0.0113, 0.9663], ["O", 0.5102, 0.5055, 0.629], ["Al", 0.5326, 0.6044, 0.8357], ["O", 0.6699, 0.349, 0.6312], ["O", 0.4776, 0.8107, 0.679], ["Sn", 0.1831, 0.3317, 0.8333], ["Sn", 0.1859, 0.0411, 0.6578], ["O", 0.8512, 0.6847, 0.7733], ["Al", 0.2558, 0.74, 0.9366], ["O", 0.5458, 0.7271, 0.8642], ["O", 0.1605, 0.6835, 0.858], ["O", 0.6144, 0.0181, 0.8703], ["O", 0.1721, 0.3345, 0.6282], ["O", 0.0872, 0.6441, 0.9129], ["Sn", 0.4253, 0.7159, 0.7798], ["O", 0.85, 0.2198, 0.6313], ["O", 0.6631, 0.8512, 0.9643], ["Sn", 0.2431, 0.2444, 0.9366], ["O", 0.4689, 0.2012, 0.8767], ["Sn", 0.6919, 0.9242, 0.8433], ["O", 0.0122, 0.5097, 0.6291], ["O", 0.1171, 0.1677, 0.9037], ["O", 0.6947, 0.2332, 0.7652], ["O", 0.0044, 0.9897, 0.6291], ["O", 0.178, 0.82, 0.9612], ["Sn", 0.0338, 0.0286, 0.8708], ["Al", 0.379, 0.3122, 0.7297], ["Sn", 0.4958, 0.6523, 0.6555], ["O", 0.3736, 0.4677, 0.8145], ["O", 0.6713, 0.3502, 0.9645], ["O", 0.8815, 0.0976, 0.8616], ["O", 0.684, 0.8444, 0.7344], ["Al", 0.6768, 0.4901, 0.6573], ["O", 0.5383, 0.3442, 0.6794], ["Al", 0.1681, 0.333, 0.6653], ["O", 0.1703, 0.6849, 0.6873], ["Sn", 0.3155, 0.8199, 0.6561], ["O", 0.1125, 0.784, 0.7392], ["O", 0.234, 0.6731, 0.7946], ["Sn", 0.6528, 0.3864, 0.8716], ["Sn", 0.9784, 0.6764, 0.7015], ["O", 0.1575, 0.141, 0.8376], ["O", 0.7703, 0.2989, 0.8573], ["O", 0.3376, 0.6896, 0.9644], ["Sn", 0.6289, 0.4935, 0.941], ["O", 0.0367, 0.2759, 0.7972], ["O", 0.8116, 0.672, 0.9625], ["Sn", 0.8869, 0.9797, 0.7188], ["O", 0.7602, 0.9774, 0.9136], ["O", 0.3211, 0.0003, 0.7825], ["Al", 0.9068, 0.3815, 0.6565], ["O", 0.9071, 0.1784, 0.7319], ["O", 0.2456, 0.3679, 0.7235], ["Sn", 0.4877, 0.394, 0.7891], ["O", 0.3251, 0.5046, 0.6769], ["O", 0.067, 0.7709, 0.8064], ["O", 0.3624, 0.6974, 0.7341], ["O", 0.0489, 0.388, 0.6808], ["O", 0.3291, 0.1665, 0.9636], ["O", 0.8517, 0.758, 0.7174], ["O", 0.6846, 0.1814, 0.9146], ["Sn", 0.0237, 0.7344, 0.8838], ["O", 0.6647, 0.8211, 0.6297], ["O", 0.1785, 0.8452, 0.6291], ["O", 0.3401, 0.0013, 0.6751]]}, "structure_after_r2scan": {"lattice_angstrom": [[9.228, 5.328, 0.0], [-9.228, 5.328, 0.0], [0.0, 0.0, 46.125]], "sites_fractional": [["Si", 0.0035, 0.4998, 0.5949], ["Si", 0.1697, 0.8338, 0.5934], ["Si", 0.0018, 0.9992, 0.5934], ["Si", 0.1672, 0.3324, 0.5941], ["Si", 0.335, 0.6666, 0.5929], ["Si", 0.3346, 0.1662, 0.5939], ["Si", 0.5023, 0.4984, 0.5933], ["Si", 0.668, 0.8319, 0.5938], ["Si", 0.504, 0.0036, 0.5955], ["Si", 0.668, 0.3341, 0.5951], ["Si", 0.8327, 0.664, 0.5933], ["Si", 0.8397, 0.1775, 0.597], ["C", 0.1691, 0.6675, 0.5807], ["C", 0.3365, 0.0003, 0.5806], ["C", 0.1676, 0.1654, 0.5805], ["C", 0.3356, 0.5004, 0.5807], ["C", 0.5025, 0.8355, 0.5813], ["C", 0.5015, 0.3325, 0.5807], ["C", 0.6677, 0.6666, 0.5797], ["C", 0.8347, 0.0031, 0.5826], ["C", 0.6688, 0.1682, 0.5819], ["C", 0.8347, 0.4989, 0.581], ["C", 0.0012, 0.8318, 0.5806], ["C", 0.0034, 0.3351, 0.5801], ["Si", 0.1668, 0.6665, 0.5395], ["Si", 0.3343, 0.0001, 0.5396], ["Si", 0.1665, 0.1662, 0.5396], ["Si", 0.3335, 0.5, 0.5395], ["Si", 0.5006, 0.8342, 0.5397], ["Si", 0.5004, 0.333, 0.5396], ["Si", 0.6667, 0.6665, 0.5392], ["Si", 0.8336, 0.0012, 0.5403], ["Si", 0.667, 0.167, 0.5403], ["Si", 0.8332, 0.4992, 0.5399], ["Si", 0.0002, 0.8328, 0.5395], ["Si", 0.0001, 0.3333, 0.5398], ["C", 0.1667, 0.5, 0.526], ["C", 0.3333, 0.8333, 0.526], ["C", 0.1667, 1.0, 0.526], ["C", 0.3333, 0.3333, 0.526], ["C", 0.5, 0.6667, 0.526], ["C", 0.5, 0.1667, 0.526], ["C", 0.6667, 0.5, 0.526], ["C", 0.8333, 0.8333, 0.526], ["C", 0.6667, 1.0, 0.526], ["C", 0.8333, 0.3333, 0.526], ["C", 0.0, 0.6667, 0.526], ["C", 0.0, 0.1667, 0.526], ["Si", 0.1667, 0.5, 0.485], ["Si", 0.3333, 0.8333, 0.485], ["Si", 0.1667, 1.0, 0.485], ["Si", 0.3333, 0.3333, 0.485], ["Si", 0.5, 0.6667, 0.485], ["Si", 0.5, 0.1667, 0.485], ["Si", 0.6667, 0.5, 0.485], ["Si", 0.8333, 0.8333, 0.485], ["Si", 0.6667, 1.0, 0.485], ["Si", 0.8333, 0.3333, 0.485], ["Si", 0.0, 0.6667, 0.485], ["Si", 0.0, 0.1667, 0.485], ["C", 0.1667, 0.6667, 0.4713], ["C", 0.3333, 0.0, 0.4713], ["C", 0.1667, 0.1667, 0.4713], ["C", 0.3333, 0.5, 0.4713], ["C", 0.5, 0.8333, 0.4713], ["C", 0.5, 0.3333, 0.4713], ["C", 0.6667, 0.6667, 0.4713], ["C", 0.8333, 0.0, 0.4713], ["C", 0.6667, 0.1667, 0.4713], ["C", 0.8333, 0.5, 0.4713], ["C", 0.0, 0.8333, 0.4713], ["C", 0.0, 0.3333, 0.4713], ["Si", 0.1667, 0.6667, 0.4304], ["Si", 0.3333, 0.0, 0.4304], ["Si", 0.1667, 0.1667, 0.4304], ["Si", 0.3333, 0.5, 0.4304], ["Si", 0.5, 0.8333, 0.4304], ["Si", 0.5, 0.3333, 0.4304], ["Si", 0.6667, 0.6667, 0.4304], ["Si", 0.8333, 0.0, 0.4304], ["Si", 0.6667, 0.1667, 0.4304], ["Si", 0.8333, 0.5, 0.4304], ["Si", 0.0, 0.8333, 0.4304], ["Si", 0.0, 0.3333, 0.4304], ["C", 1.0, 0.5, 0.4168], ["C", 0.1667, 0.8333, 0.4168], ["C", 0.0, 0.0, 0.4168], ["C", 0.1667, 0.3333, 0.4168], ["C", 0.3333, 0.6667, 0.4168], ["C", 0.3333, 0.1667, 0.4168], ["C", 0.5, 0.5, 0.4168], ["C", 0.6667, 0.8333, 0.4168], ["C", 0.5, 1.0, 0.4168], ["C", 0.6667, 0.3333, 0.4168], ["C", 0.8333, 0.6667, 0.4168], ["C", 0.8333, 0.1667, 0.4168], ["Si", 1.0, 0.5, 0.3758], ["Si", 0.1667, 0.8333, 0.3758], ["Si", 0.0, 0.0, 0.3758], ["Si", 0.1667, 0.3333, 0.3758], ["Si", 0.3333, 0.6667, 0.3758], ["Si", 0.3333, 0.1667, 0.3758], ["Si", 0.5, 0.5, 0.3758], ["Si", 0.6667, 0.8333, 0.3758], ["Si", 0.5, 1.0, 0.3758], ["Si", 0.6667, 0.3333, 0.3758], ["Si", 0.8333, 0.6667, 0.3758], ["Si", 0.8333, 0.1667, 0.3758], ["C", 0.1667, 0.6667, 0.3621], ["C", 0.3333, 0.0, 0.3621], ["C", 0.1667, 0.1667, 0.3621], ["C", 0.3333, 0.5, 0.3621], ["C", 0.5, 0.8333, 0.3621], ["C", 0.5, 0.3333, 0.3621], ["C", 0.6667, 0.6667, 0.3621], ["C", 0.8333, 0.0, 0.3621], ["C", 0.6667, 0.1667, 0.3621], ["C", 0.8333, 0.5, 0.3621], ["C", 0.0, 0.8333, 0.3621], ["C", 0.0, 0.3333, 0.3621], ["H", 0.1667, 0.6667, 0.3389], ["H", 0.3333, 0.0, 0.3389], ["H", 0.1667, 0.1667, 0.3389], ["H", 0.3333, 0.5, 0.3389], ["H", 0.5, 0.8333, 0.3389], ["H", 0.5, 0.3333, 0.3389], ["H", 0.6667, 0.6667, 0.3389], ["H", 0.8333, 0.0, 0.3389], ["H", 0.6667, 0.1667, 0.3389], ["H", 0.8333, 0.5, 0.3389], ["H", 0.0, 0.8333, 0.3389], ["H", 0.0, 0.3333, 0.3389], ["Si", 0.9973, 0.4982, 0.9995], ["Si", 0.1675, 0.8287, 0.9965], ["Si", 0.9963, 0.9973, 0.9983], ["Si", 0.1647, 0.3321, 0.9991], ["Si", 0.3314, 0.6682, 0.9993], ["Si", 0.3301, 0.1634, 0.9998], ["Si", 0.4954, 0.4993, 0.0023], ["Si", 0.6623, 0.8343, 0.0007], ["Si", 0.4972, 0.0005, 0.0015], ["Si", 0.6642, 0.3334, 0.0014], ["Si", 0.8305, 0.6679, 0.9995], ["Si", 0.8294, 0.1664, 0.9999], ["C", 0.1632, 0.6641, 0.0131], ["C", 0.3289, 0.9973, 0.0132], ["C", 0.1631, 0.1643, 0.0126], ["C", 0.3289, 0.4998, 0.0136], ["C", 0.4979, 0.8335, 0.0142], ["C", 0.4969, 0.3311, 0.014], ["C", 0.6652, 0.6682, 0.0138], ["C", 0.8318, 0.0001, 0.013], ["C", 0.6652, 0.1678, 0.0143], ["C", 0.8315, 0.5015, 0.0132], ["C", 0.0002, 0.8324, 0.0115], ["C", 0.9979, 0.3318, 0.0129], ["Si", 0.1659, 0.6662, 0.054], ["Si", 0.3318, 0.999, 0.0542], ["Si", 0.1656, 0.1658, 0.054], ["Si", 0.3318, 0.5, 0.0544], ["Si", 0.4995, 0.833, 0.0547], ["Si", 0.4993, 0.3322, 0.0548], ["Si", 0.6668, 0.6674, 0.0547], ["Si", 0.8335, 0.0003, 0.0542], ["Si", 0.6665, 0.167, 0.0549], ["Si", 0.8335, 0.5009, 0.0544], ["Si", 0.0006, 0.8331, 0.0535], ["Si", 0.0, 0.3331, 0.0542], ["C", 0.1667, 0.5, 0.0681], ["C", 0.3333, 0.8333, 0.0681], ["C", 0.1667, 1.0, 0.0681], ["C", 0.3333, 0.3333, 0.0681], ["C", 0.5, 0.6667, 0.0681], ["C", 0.5, 0.1667, 0.0681], ["C", 0.6667, 0.5, 0.0681], ["C", 0.8333, 0.8333, 0.0681], ["C", 0.6667, 1.0, 0.0681], ["C", 0.8333, 0.3333, 0.0681], ["C", 0.0, 0.6667, 0.0681], ["C", 0.0, 0.1667, 0.0681], ["Si", 0.1667, 0.5, 0.1092], ["Si", 0.3333, 0.8333, 0.1092], ["Si", 0.1667, 1.0, 0.1092], ["Si", 0.3333, 0.3333, 0.1092], ["Si", 0.5, 0.6667, 0.1092], ["Si", 0.5, 0.1667, 0.1092], ["Si", 0.6667, 0.5, 0.1092], ["Si", 0.8333, 0.8333, 0.1092], ["Si", 0.6667, 1.0, 0.1092], ["Si", 0.8333, 0.3333, 0.1092], ["Si", 0.0, 0.6667, 0.1092], ["Si", 0.0, 0.1667, 0.1092], ["C", 0.1667, 0.6667, 0.1228], ["C", 0.3333, 0.0, 0.1228], ["C", 0.1667, 0.1667, 0.1228], ["C", 0.3333, 0.5, 0.1228], ["C", 0.5, 0.8333, 0.1228], ["C", 0.5, 0.3333, 0.1228], ["C", 0.6667, 0.6667, 0.1228], ["C", 0.8333, 0.0, 0.1228], ["C", 0.6667, 0.1667, 0.1228], ["C", 0.8333, 0.5, 0.1228], ["C", 0.0, 0.8333, 0.1228], ["C", 0.0, 0.3333, 0.1228], ["Si", 0.1667, 0.6667, 0.1638], ["Si", 0.3333, 0.0, 0.1638], ["Si", 0.1667, 0.1667, 0.1638], ["Si", 0.3333, 0.5, 0.1638], ["Si", 0.5, 0.8333, 0.1638], ["Si", 0.5, 0.3333, 0.1638], ["Si", 0.6667, 0.6667, 0.1638], ["Si", 0.8333, 0.0, 0.1638], ["Si", 0.6667, 0.1667, 0.1638], ["Si", 0.8333, 0.5, 0.1638], ["Si", 0.0, 0.8333, 0.1638], ["Si", 0.0, 0.3333, 0.1638], ["C", 1.0, 0.5, 0.1773], ["C", 0.1667, 0.8333, 0.1773], ["C", 0.0, 0.0, 0.1773], ["C", 0.1667, 0.3333, 0.1773], ["C", 0.3333, 0.6667, 0.1773], ["C", 0.3333, 0.1667, 0.1773], ["C", 0.5, 0.5, 0.1773], ["C", 0.6667, 0.8333, 0.1773], ["C", 0.5, 1.0, 0.1773], ["C", 0.6667, 0.3333, 0.1773], ["C", 0.8333, 0.6667, 0.1773], ["C", 0.8333, 0.1667, 0.1773], ["Si", 1.0, 0.5, 0.2184], ["Si", 0.1667, 0.8333, 0.2184], ["Si", 0.0, 0.0, 0.2184], ["Si", 0.1667, 0.3333, 0.2184], ["Si", 0.3333, 0.6667, 0.2184], ["Si", 0.3333, 0.1667, 0.2184], ["Si", 0.5, 0.5, 0.2184], ["Si", 0.6667, 0.8333, 0.2184], ["Si", 0.5, 1.0, 0.2184], ["Si", 0.6667, 0.3333, 0.2184], ["Si", 0.8333, 0.6667, 0.2184], ["Si", 0.8333, 0.1667, 0.2184], ["C", 0.1667, 0.6667, 0.232], ["C", 0.3333, 0.0, 0.232], ["C", 0.1667, 0.1667, 0.232], ["C", 0.3333, 0.5, 0.232], ["C", 0.5, 0.8333, 0.232], ["C", 0.5, 0.3333, 0.232], ["C", 0.6667, 0.6667, 0.232], ["C", 0.8333, 0.0, 0.232], ["C", 0.6667, 0.1667, 0.232], ["C", 0.8333, 0.5, 0.232], ["C", 0.0, 0.8333, 0.232], ["C", 0.0, 0.3333, 0.232], ["H", 0.1667, 0.6667, 0.2552], ["H", 0.3333, 0.0, 0.2552], ["H", 0.1667, 0.1667, 0.2552], ["H", 0.3333, 0.5, 0.2552], ["H", 0.5, 0.8333, 0.2552], ["H", 0.5, 0.3333, 0.2552], ["H", 0.6667, 0.6667, 0.2552], ["H", 0.8333, 0.0, 0.2552], ["H", 0.6667, 0.1667, 0.2552], ["H", 0.8333, 0.5, 0.2552], ["H", 0.0, 0.8333, 0.2552], ["H", 0.0, 0.3333, 0.2552], ["O", 0.5661, 0.4064, 0.7431], ["O", 0.8614, 0.5863, 0.8578], ["O", 0.9562, 0.3246, 0.904], ["Sn", 0.1346, 0.4947, 0.8855], ["O", 0.0456, 0.0313, 0.7493], ["O", 0.1499, 0.161, 0.6794], ["O", 0.1067, 0.4621, 0.7495], ["O", 0.3365, 0.1621, 0.6293], ["O", 0.0454, 0.3776, 0.8457], ["O", 0.4331, 0.3785, 0.9178], ["O", 0.651, 0.6597, 0.9187], ["O", 0.1616, 0.3264, 0.9633], ["Sn", 0.4165, 0.9792, 0.8743], ["O", 0.5015, 0.0006, 0.6323], ["O", 0.5541, 0.4789, 0.8652], ["O", 0.8198, 0.9607, 0.6805], ["O", 0.5065, 0.5747, 0.7659], ["O", 0.988, 0.4894, 0.9639], ["Sn", 0.6943, 0.6317, 0.7457], ["O", 0.6485, 0.5422, 0.8132], ["O", 0.1801, 0.919, 0.8718], ["Sn", 0.5363, 0.0724, 0.792], ["O", 0.818, 0.6577, 0.629], ["O", 0.3946, 0.9125, 0.8318], ["O", 0.8587, 0.8448, 0.8373], ["O", 0.7648, 0.2528, 0.6812], ["O", 0.3056, 0.5948, 0.9125], ["Sn", 0.4609, 0.5603, 0.8962], ["Sn", 0.2106, 0.5224, 0.7097], ["Sn", 0.21, 0.984, 0.7513], ["O", 0.0222, 0.848, 0.6767], ["O", 0.8117, 0.1659, 0.9641], ["O", 0.5405, 0.247, 0.8095], ["O", 0.8523, 0.518, 0.6724], ["Sn", 0.0256, 0.594, 0.7693], ["Sn", 0.8403, 0.3392, 0.9387], ["O", 0.9394, 0.8408, 0.9006], ["Al", 0.2228, 0.7585, 0.8243], ["O", 0.3291, 0.1175, 0.7215], ["O", 0.2802, 0.439, 0.8693], ["Al", 0.7942, 0.1481, 0.8865], ["O", 0.4034, 0.8848, 0.9142], ["O", 0.5729, 0.752, 0.8124], ["Sn", 0.8373, 0.8222, 0.6547], ["O", 0.5772, 0.0677, 0.7105], ["Sn", 0.6106, 0.9816, 0.9377], ["O", 0.2986, 0.2507, 0.7678], ["O", 0.7536, 0.4503, 0.9121], ["Sn", 0.8622, 0.673, 0.8181], ["O", 0.3454, 0.674, 0.6296], ["Sn", 0.5531, 0.1622, 0.6673], ["O", 0.5221, 0.907, 0.766], ["O", 0.894, 0.4891, 0.7311], ["Sn", 0.5332, 0.8742, 0.7214], ["Sn", 0.1032, 0.261, 0.7568], ["O", 0.7143, 0.0775, 0.8129], ["Sn", 0.8239, 0.8469, 0.9367], ["O", 0.9884, 0.9907, 0.9622], ["Sn", 0.7757, 0.2566, 0.7254], ["O", 0.8958, 0.4626, 0.8004], ["O", 0.6639, 0.6379, 0.6741], ["Sn", 0.8705, 0.2869, 0.8199], ["O", 0.4898, 0.4948, 0.9675], ["O", 0.4958, 0.0072, 0.9665], ["O", 0.5109, 0.4976, 0.6291], ["Al", 0.5377, 0.5863, 0.8357], ["O", 0.6667, 0.3393, 0.6314], ["O", 0.4767, 0.798, 0.6791], ["Sn", 0.187, 0.3177, 0.8334], ["Sn", 0.1847, 0.028, 0.6567], ["O", 0.851, 0.6663, 0.7735], ["Al", 0.2555, 0.7362, 0.938], ["O", 0.5503, 0.7105, 0.8638], ["O", 0.1629, 0.6658, 0.8584], ["O", 0.6179, 0.999, 0.8705], ["O", 0.1719, 0.3287, 0.6285], ["O", 0.0913, 0.6339, 0.9135], ["Sn", 0.4307, 0.7011, 0.7796], ["O", 0.8492, 0.211, 0.6313], ["O", 0.6642, 0.8456, 0.9643], ["Sn", 0.2431, 0.2382, 0.9378], ["O", 0.4687, 0.1815, 0.877], ["Sn", 0.6964, 0.9068, 0.8432], ["O", 0.0113, 0.5033, 0.6295], ["O", 0.1214, 0.1552, 0.9043], ["O", 0.6952, 0.219, 0.7643], ["O", 0.0028, 0.9835, 0.6296], ["O", 0.1766, 0.8153, 0.9616], ["Sn", 0.0419, 0.0161, 0.8717], ["Al", 0.3822, 0.2965, 0.7284], ["Sn", 0.495, 0.6426, 0.6549], ["O", 0.3778, 0.4507, 0.8147], ["O", 0.6721, 0.3445, 0.9647], ["O", 0.8847, 0.0779, 0.8622], ["O", 0.6894, 0.8321, 0.7353], ["Al", 0.6771, 0.4823, 0.6572], ["O", 0.5412, 0.3335, 0.6804], ["Al", 0.1697, 0.3208, 0.6652], ["O", 0.1742, 0.6758, 0.6877], ["Sn", 0.3173, 0.8132, 0.6561], ["O", 0.1136, 0.7678, 0.7397], ["O", 0.2397, 0.6529, 0.7954], ["Sn", 0.6528, 0.3661, 0.8729], ["Sn", 0.981, 0.664, 0.701], ["O", 0.1612, 0.1274, 0.8383], ["O", 0.7718, 0.2808, 0.8584], ["O", 0.338, 0.6848, 0.9647], ["Sn", 0.6316, 0.4877, 0.9418], ["O", 0.0415, 0.2621, 0.7973], ["O", 0.8127, 0.6681, 0.9627], ["Sn", 0.8919, 0.966, 0.719], ["O", 0.7674, 0.9769, 0.9143], ["O", 0.3234, 0.9813, 0.7829], ["Al", 0.9088, 0.3699, 0.6559], ["O", 0.9093, 0.1643, 0.7325], ["O", 0.2495, 0.355, 0.7239], ["Sn", 0.4904, 0.3775, 0.7887], ["O", 0.3279, 0.4925, 0.6772], ["O", 0.0702, 0.7491, 0.8062], ["O", 0.3688, 0.6836, 0.734], ["O", 0.0503, 0.3759, 0.6812], ["O", 0.3296, 0.1607, 0.9642], ["O", 0.8555, 0.7438, 0.7181], ["O", 0.686, 0.1702, 0.9149], ["Sn", 0.0252, 0.7198, 0.8841], ["O", 0.664, 0.8151, 0.6302], ["O", 0.1787, 0.841, 0.6297], ["O", 0.342, 0.9941, 0.6751]]}, "definitions": "The barrier for holes is the channel's valence edge less the insulator's, and that for electrons is the insulator's conduction edge less the channel's. By our own rule, the glass's valence edge passes over one filled level for every 20 anions, which in oxides usually puts it 0.2 to 0.7 eV under the highest, and with nitrogen can put it further. Its conduction edge passes over up to as many empty levels that are spread over fewer than ten atoms.", "run_times": ["r²SCAN and HSE06 on the channel's crystal (8 atoms): 8 s on 16 vCPUs (Intel Xeon).", "melt, quench and vibrations of the glass with PET-MAD, 6 runs (116 atoms): 1,803 to 2,078 s each on 4 vCPUs (AMD EPYC).", "r²SCAN relaxation of the glass in the DFT code, 6 runs (116 atoms): 131 to 1,586 s each on 16 vCPUs (AMD EPYC, Intel Xeon).", "levels of the glass in the DFT code, once with HSE06 and twice with dielectric-dependent PBE0, 6 runs (116 atoms): 427 to 1,094 s each on 16 vCPUs (AMD EPYC, Intel Xeon).", "melt and quench of the insulator on the channel with PET-MAD, 10 runs (296 atoms): 557 to 1,936 s each on 16 vCPUs (AMD EPYC, Intel Xeon).", "r²SCAN relaxation of the stack in the DFT code, 10 runs (392 atoms): 195 to 640 s each on 16 vCPUs (AMD EPYC, Intel Xeon)."]}